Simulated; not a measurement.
{"formula": "Sr3Co(CN)3", "space_group": "P6_3/m", "property": "surface energy and band edges", "of": {"face": "(1 0 -1 0)", "termination": "N, with Sr at 0.32 Å beneath it as cut"}, "method": {"name": "r²SCAN on a slab, with HSE06 for the band edges that are marked so", "program": "dft", "known_error": "In our tests on ten faces, ionisation energies were on average 0.4 eV off in HSE06 and 0.8 in r²SCAN, and up to 1.1 and 1.7 too low (MgO), and seven faces' affinities 0.3 and 0.4 eV off on average, and up to 0.9 and 1.2; the surface energy is untested."}, "notes": ["The cut breaks 8.6 Sr–C (2.80 to 2.93 Å) and 8.6 Sr–N (2.55 to 2.99 Å) bonds per nm², for the two new faces together.", "The slab is bare and stoichiometric. A learned potential (PET-OMat) chose its cut and starting positions, from which r²SCAN relaxed it, with its middle held. A reconstruction may have been missed.", "The remaining notes are on the crystal's structure and ground state.", "The gap in r²SCAN is typically 20 to 30% too narrow, by our tests."], "caution": "Some of these results are doubtful; see the notes after them.", "structure": {"cell": {"a": 8.68, "c": 5.389}, "sites": [["Sr", "6h", 0.372, 0.0655, 0.25], ["Co", "2c", "1/3", "2/3", 0.25], ["C", "6h", 0.1492, 0.6957, 0.25], ["N", "6h", 0.0236, 0.7248, 0.25]], "relaxed_in": "r²SCAN", "starting_structure": "a calculated one from the Materials Project", "slab": {"atoms": 60, "thickness_A": 22.6, "surface_cell": {"a": 5.39, "b": 8.68, "gamma": 90.0}}}, "values": {"surface_energy_J_per_m2": 0.61, "ionisation_energy_eV": 2.5, "electron_affinity_eV": 1.26, "ionisation_energy_hse06_eV": 2.63, "electron_affinity_hse06_eV": 0.94, "gap_at_face_eV": 1.24, "tensile_surface_stress_averaged_over_directions_N_per_m": 0.5, "outer_atoms_move_out_from_slab_middle_A": {"N": -0.01}}, "ground_state": {"method": "r²SCAN", "program": "dft", "energy_above_hull_meV_per_atom": 0, "magnetic_order": "none"}, "notes_on_the_results": {"notes": ["The band edges in HSE06 rest on its gap for the crystal, of 1.69 eV. If this gap lies between the filled and the empty d levels of Co, HSE06 may overstate it, since in pyrite it sets such levels over 1 eV farther apart than GW does (Zhang and Jiang, 2021, Front. Chem. 9, 747972)."]}, "run_times": {"this_property": ["The learned potential PET-OMat, first guess at the structure, which DFT may not use (20 atoms): 11 s on 4 vCPUs (AMD EPYC).", "The learned potential PET-OMat, screening and relaxations of candidate slabs, 4 runs: from 2.3 min (at most 128 atoms, 1 face) to 14 min (at most 128 atoms, 14 faces) on 16 vCPUs, summing to 24 min.", "r²SCAN relaxation in a fixed cell, 6 runs (cell with vacuum): from 20 s (60 atoms, 9 k-points, 4 steps) to 83 s (100 atoms, 6 k-points, 7 steps) on 16 vCPUs (AMD EPYC), summing to 3.8 min.", "r²SCAN single point, 7 runs (cell with vacuum): from 14 s (40 atoms, 16 k-points) to 66 s (100 atoms, 8 k-points) on 16 vCPUs (AMD EPYC), summing to 3.3 min.", "r²SCAN single point, 5 runs: from 16 s (20 atoms, 112 k-points) to 30 s (40 atoms, 4 k-points, cell with vacuum) on 4 vCPUs (AMD EPYC), summing to 1.9 min.", "r²SCAN single point with band energies, 3 runs (cell with vacuum): from 27 s (60 atoms, 16 k-points, bands at 8 k-points) to 2.4 min (100 atoms, 8 k-points, bands at 18 k-points) on 16 vCPUs (AMD EPYC), summing to 3.7 min.", "r²SCAN single point with band energies, 2 runs (20 atoms, bands at 1 k-point): 11 s (45 k-points) and 11 s (36 k-points) on 4 vCPUs (AMD EPYC).", "HSE06 single point with band energies (20 atoms, 45 k-points, bands at 1 k-point): 27 s on 16 vCPUs (AMD EPYC).", "HSE06 single point, 3 runs (cell with vacuum): from 5.0 min (40 atoms, 4 k-points) to 12 min (60 atoms, 3 k-points) on 16 vCPUs (AMD EPYC), summing to 28 min.", "Together these used 17 vCPU-hours.", "These runs were for 3 cuts of its faces together."]}}